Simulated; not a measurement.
{"formula": "CsI", "space_group": "Pm-3m", "property": "the optical frequencies, with the atoms that move in each", "method": {"name": "lattice dynamics at Γ, starting from the crystal as relaxed in B3LYP", "program": "our DFT code", "run_in": "B3LYP", "as_run": ["Our DFT code calculated the vibrations at Γ by perturbation theory in B3LYP, for the relaxed crystal."], "in_general": "The harmonic frequencies at the zone centre of the primitive cell are calculated in the ground state's own method and magnetic order, for a metal or an insulator. They leave out the longitudinal shift, anharmonicity and the rest of the zone, so they can't show that a crystal is stable. Against 15 or more crystals' measurements, r²SCAN's and HSE06's highest frequency was typically 2 or 3% off, more if soft. Our DFT code gives the force constants, or VASP the forces on displaced atoms, from which our own scripts take them. The scripts impose the crystal's symmetry and the acoustic sum rule, and find the modes."}, "notes": ["Our DFT code calculated the vibrations at Γ by perturbation theory in B3LYP, for the relaxed crystal."], "structure": {"cell": {"a": 4.767}, "sites": [["Cs", "1a", 0, 0, 0], ["I", "1b", 0.5, 0.5, 0.5]], "relaxed_in": "B3LYP", "starting_structure": "a measured one from the Crystallography Open Database"}, "values": {"lowest_optical_vibration_at_Γ_in_cm⁻¹": 40, "highest_vibration_at_Γ_without_the_longitudinal_shift_in_cm⁻¹": 40}, "notes_on_the_results": {"notes": ["Optical vibrations at Γ in cm⁻¹: 40 (×3). Its kinetic energy is 51% I and 49% Cs. In a polar crystal these are the transverse frequencies.", "Each element's frequency in cm⁻¹, if one of its atoms moved in every primitive cell, all in step, with the other atoms held, as a root mean square over sites and directions: Cs 28 and I 29. The root mean square of all the frequencies at Γ, with the three acoustic ones as zero, is 28 cm⁻¹."]}, "run_times": {"this_calculation": ["Our DFT code, B3LYP DFPT Γ-point phonons with their ground state (2 atoms, 5×5×5 k-mesh): 1.9 min on 16 vCPUs (Intel Xeon)."]}}